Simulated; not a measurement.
{"formula": "TiFeCoZn", "space_group": "Pmmm", "property": "relaxed structure and formation energy", "method": {"name": "r²SCAN", "program": "dft", "known_error": "On magnetic metals in our tests, it missed measured formation enthalpies by 0.08 eV per atom and volumes by 2% on average. Its competing phases and elements may have used any of our builds. Put on one zero, their energies agreed within 0.13 meV per atom in nine of ten, but about one magnetic run in fifty ended in another state."}, "notes": ["A learned potential took the relaxation's first steps, and DFT finished it. No distortion of lower symmetry was looked for, except any that an order of spins or orbitals brings, so the crystal may be unstable against one.", "The hull is built from a list of measured and predicted phases of these elements, in the same method. Most of those were relaxed by a learned potential and then loosely by DFT, which in a few left the potential's cell as it was.", "In our tests the cohesive energies of 22 transition metals missed by 0.4 eV per atom on average, and a compound carries its elements' errors in proportion.", "The states at the Fermi level are averaged over about 0.1 eV.", "Our list of phases has no other structure of this formula, so none was compared.", "r²SCAN puts the magnetic metals Cr, Fe and Co too low in energy beside many of their compounds, so one that has been made can seem unstable, most of all where that element is among its competing phases. In our tests, the formation energies of CoSb, Co₂P, Zr₂Co, HfCo₂, FeGe, FeSi and Cr₃Si lay about 0.1 to 0.2 eV per atom above measured ones, but those of Pt's alloys with Cr or Fe (CrPt₃, FePt, FePt₃ and Fe₃Pt) lay about as far below.", "r²SCAN can give a metal moments that are too large, or that the real one lacks, and can choose the wrong order."], "structure": {"cell": {"a": 3.203, "b": 4.039, "c": 3.917}, "sites": [["Ti", "1a", 0, 0, 0], ["Fe", "1f", 0.5, 0.5, 0], ["Co", "1d", 0.5, 0, 0.5], ["Zn", "1g", 0, 0.5, 0.5]], "relaxed_in": "r²SCAN", "before_relaxation": {"source": "a calculated one from the Alexandria database", "space_group": "Pmmm", "cell": {"a": 3.138, "b": 3.954, "c": 3.986}, "sites": [["Ti", "1a", 0, 0, 0], ["Fe", "1f", 0.5, 0.5, 0], ["Co", "1d", 0.5, 0, 0.5], ["Zn", "1g", 0, 0.5, 0.5]]}}, "values": {"formation_energy_eV_per_atom": -0.109, "energy_above_hull_meV_per_atom": 169, "cohesive_energy_eV_per_atom": 4.0, "band_gap_eV": 0.0, "states_at_fermi_level_per_eV_per_atom": 0.29, "unenhanced_sommerfeld_coefficient_mJ_per_K2_per_mol_of_atoms": 0.68, "density_g_per_cm3": 7.47, "volume_Å3_per_atom": 12.67, "magnetic_order": "antiferromagnetic", "kind_of_order_is_decided_in_this_method": true, "net_moment_μB_per_formula_unit": 0.0, "dimensions_of_bonding": 3, "is_polar": false, "nearest_neighbours_Å": {"Fe–Zn": 2.53, "Ti–Co": 2.53}, "neighbours": {"Ti": "4 Co at 2.53 Å, 4 Fe at 2.58 Å, 4 Zn at 2.81 Å and 2 Ti at 3.20 Å", "Fe": "4 Zn at 2.53 Å, 4 Ti at 2.58 Å and 4 Co at 2.81 Å", "Co": "4 Ti at 2.53 Å, 4 Zn at 2.58 Å and 4 Fe at 2.81 Å", "Zn": "4 Fe at 2.53 Å, 4 Co at 2.58 Å and 4 Ti at 2.81 Å"}, "shortest_distances_of_other_pairs_Å": {"Fe–Fe": 3.2, "Co–Co": 3.2, "Zn–Zn": 3.2}, "lowest_mixture_of_other_formulas": [{"formula": "TiZn2", "space_group": "P6_3/mmc", "share_of_atoms": 0.375, "formation_energy_eV_per_atom": -0.29, "structure_is_from": "the Materials Project"}, {"formula": "Fe9Co7", "space_group": "Pm-3m", "share_of_atoms": 0.348, "formation_energy_eV_per_atom": -0.205, "structure_is_from": "the Materials Project"}, {"formula": "TiCo", "space_group": "Pm-3m", "share_of_atoms": 0.196, "formation_energy_eV_per_atom": -0.408, "structure_is_from": "the Materials Project"}, {"formula": "TiFe2", "space_group": "Fd-3m", "share_of_atoms": 0.082, "formation_energy_eV_per_atom": -0.218, "structure_is_by_analogy": true}], "energy_above_that_mixture_meV_per_atom": 169}, "notes_on_the_results": {"notes": ["The formation energy is relative to ω-Ti (lower in r²SCAN than its usual form), ferromagnetic bcc Fe, ferromagnetic fcc Co (lower in r²SCAN than its usual form) and hcp Zn.", "The TiFe₂ in the mixture lies 7 meV per atom below a measured form, which is in space group P6_3/mmc (COD 1539904).", "Its electrons could fill whole bands, but these overlap the next by at least 0.76 eV."]}, "run_times": {"relaxation_and_ground_state": ["The learned potential PET-OMat, first guess at the structure, which DFT may not use (4 atoms): 7 s on 4 vCPUs (AMD EPYC).", "r²SCAN single point, 7 runs (4 atoms, spin-polarised): from 17 s (160 k-points) to 32 s (504 k-points, light settings) on 4 vCPUs (Intel Xeon), summing to 2.9 min.", "r²SCAN relaxation, 10 runs (spin-polarised): from 9 s (4 atoms, 686 k-points, 4 steps) to 53 s (8 atoms, 384 k-points, 8 steps) on 16 vCPUs (Intel Xeon), summing to 5.0 min.", "r²SCAN single point, 25 runs: from 8 s (4 atoms, 672 k-points, light settings) to 40 s (8 atoms, 336 k-points, spin-polarised, light settings) on 4 vCPUs (Intel Xeon), summing to 8.8 min.", "r²SCAN single point, 2 runs (8 atoms, 900 k-points, spin-polarised): 8 to 19 s each on 16 vCPUs.", "r²SCAN single point with band energies (8 atoms, 900 k-points, bands at 360 k-points, spin-polarised): 32 s on 16 vCPUs (Intel Xeon).", "Together these used 2.4 vCPU-hours."]}}